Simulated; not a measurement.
{"formula": "Re2O7", "space_group": "P2_12_12_1", "property": "relaxed structure and ground state", "method": {"name": "r²SCAN+rVV10", "program": "dft", "spin_orbit_shift_from": {"band gap": "r²SCAN+rVV10+SOC", "formation energy": "r²SCAN+rVV10+SOC"}, "in_general": "The crystal is relaxed with density functional theory in a plane-wave PAW code, using r²SCAN+rVV10, with spin. That is r²SCAN, a meta-GGA functional, with the nonlocal rVV10 term for dispersion forces. DFT starts from a learned potential's guess (PET-MAD or PET-OMat) where that lies near the starting structure, and from the starting structure too where the guess goes far. A few collinear magnetic orders are tried wherever a moment survives, and the relaxation keeps the starting symmetry unless such an order lowers it. All this is at 0 K, for perfectly ordered crystals, without zero-point energy, spin–orbit coupling or a Hubbard U."}, "caution": "Some of these results are doubtful; see the notes after them.", "structure": {"cell": {"a": 5.391, "b": 12.309, "c": 15.021}, "sites": [["Re", "4a", 0.0758, 0.2341, 0.1339], ["Re", "4a", 0.0767, 0.4805, 0.8735], ["Re", "4a", 0.1671, 0.0282, 0.8564], ["Re", "4a", 0.1775, 0.7771, 0.1353], ["O", "4a", 0.018, 0.2563, 0.272], ["O", "4a", 0.0229, 0.5072, 0.738], ["O", "4a", 0.0259, 0.2133, 0.0242], ["O", "4a", 0.0173, 0.4479, 0.9809], ["O", "4a", 0.0471, 0.7296, 0.0404], ["O", "4a", 0.0315, 0.9854, 0.9518], ["O", "4a", 0.0597, 0.294, 0.6551], ["O", "4a", 0.0715, 0.0451, 0.3401], ["O", "4a", 0.2295, 0.0844, 0.6266], ["O", "4a", 0.2349, 0.8341, 0.3611], ["O", "4a", 0.2364, 0.409, 0.3825], ["O", "4a", 0.2124, 0.6214, 0.3415], ["O", "4a", 0.214, 0.8702, 0.6602], ["O", "4a", 0.2612, 0.3457, 0.1339]], "relaxed_in": "r²SCAN+rVV10", "starting_structure": "a measured one from the Crystallography Open Database", "before_relaxation": {"space_group": "P2_12_12_1", "cell": {"a": 5.448, "b": 12.508, "c": 15.196}, "sites": [["Re", "4a", 0.0629, 0.2326, 0.1363], ["Re", "4a", 0.0656, 0.4749, 0.8697], ["Re", "4a", 0.1745, 0.0262, 0.8573], ["Re", "4a", 0.192, 0.7803, 0.1365], ["O", "4a", 0.011, 0.2522, 0.2725], ["O", "4a", 0.013, 0.5006, 0.7349], ["O", "4a", 0.017, 0.2157, 0.0273], ["O", "4a", 0.019, 0.4482, 0.9747], ["O", "4a", 0.033, 0.7372, 0.0437], ["O", "4a", 0.037, 0.9853, 0.9504], ["O", "4a", 0.042, 0.2904, 0.65], ["O", "4a", 0.079, 0.052, 0.3421], ["O", "4a", 0.217, 0.0837, 0.6313], ["O", "4a", 0.231, 0.8386, 0.3622], ["O", "4a", 0.234, 0.4191, 0.3822], ["O", "4a", 0.238, 0.6261, 0.3375], ["O", "4a", 0.245, 0.8753, 0.6628], ["O", "4a", 0.25, 0.3394, 0.1359]]}}, "values": {"volume_Å3_per_atom": 13.84, "density_g_per_cm3": 6.46, "formation_energy_eV_per_atom": -1.647, "cohesive_energy_eV_per_atom": 5.64, "band_gap_eV": 3.16, "least_direct_gap_eV": 3.18, "formation_energy_with_spin_orbit_eV_per_atom": -1.629, "band_gap_with_spin_orbit_eV": 3.06, "magnetic_order": "none"}, "measured": ["Measured at an unlisted temperature: a = 5.448 Å, b = 12.508 Å and c = 15.196 Å (Krebs et al., Inorganic Chemistry 8, 436, 1969; COD 4343785). The relaxed volume is 3.7% smaller. In the measured cell, the relaxed fractional coordinates put every atom within 0.19 Å of its measured place."], "notes_on_the_results": {"notes": ["Relaxed Re₂O₇: space group P2_12_12_1, 72 atoms in the primitive cell, 13.84 Å³ per atom, 6.46 g/cm³", "Neighbours: Re1 and Re2 have 6 O (3 at 1.69 to 1.76 and 3 at 2.08 to 2.13 Å) [ReO₆ octahedron, uneven bonds, angles 76 to 103°]. Re3 and Re4 have 4 O at 1.69 to 1.78 Å [ReO₄ tetrahedron, angles 105 to 113°]. O1, O2, O9, O10, O12 and O13 have 2 Re (1 at 1.76 to 1.78 and 1 at 2.08 to 2.13 Å) (144 to 153° apart). O3, O4, O5, O6, O7, O8, O11 and O14 have 1 Re at 1.69 to 1.70 Å. The shortest Re–Re distance is 3.67 Å.", "The strongest bonds, judged by their lengths, form layers, and the shortest contact between those is O–O at 2.83 Å.", "Formation energy: −1.647 eV per atom, from hcp Re (space group P6_3/mmc) and O₂ molecules.", "Magnetism: no moments survive from a start with parallel spins.", "Band gap (r²SCAN+rVV10): 3.16 eV, indirect, from Γ to the zone-boundary point k = (0, 0.5, 0). At their nearest, the two edges' k-points lie 0.26 Å⁻¹ apart. The least direct gap is 3.18 eV, at the zone-boundary point k = (0, 0.5, 0). Here k is in the reciprocal axes of the conventional cell.", "Band gap in r²SCAN+rVV10, with spin–orbit coupling: 3.06 eV, against 3.16 eV without it. The edges weren't searched for, so the gap with it may be narrower. With it the gap is direct, or nearly so.", "In r²SCAN+rVV10 the coupling raises the formation energy by 0.018 eV per atom, to −1.629."], "on_the_method": {"caveats": ["The edges weren't searched for, so the gap with spin–orbit coupling may be narrower. With it the gap is direct, or nearly so."]}}, "run_times": {"this_calculation": ["The learned potential PET-MAD, first guess at the structure, which DFT may not use (72 atoms): 17 s on 4 vCPUs (Intel Xeon).", "r²SCAN+rVV10 single point, 2 runs (72 atoms): 18 s (6 k-points) and 2.0 min (12 k-points, spin-polarised) on 16 vCPUs.", "r²SCAN+rVV10 relaxation, 2 runs (72 atoms): 47 s (40 k-points, 2 steps) and 1.8 min (12 k-points, 11 steps) on 16 vCPUs.", "r²SCAN+rVV10 single point with band energies, 3 runs (72 atoms, 12 k-points): from 31 s (bands at 16 k-points) to 1.8 min (bands at 39 k-points) on 16 vCPUs (AMD EPYC), summing to 2.9 min.", "r²SCAN+rVV10+SOC single point with band energies (72 atoms, 6 k-points, bands at 9 k-points): 98 s on 16 vCPUs (AMD EPYC).", "Together these used 2.5 vCPU-hours."]}}